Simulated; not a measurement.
{"material": "amorphous Si oxynitride with 55% N", "nominal_atomic_percent": {"N": 33.59, "O": 27.48, "Si": 38.93}, "how_its_cells_were_made": "The learned potential PET-MAD-S 1.6 cooled 6 melts of about 101 atoms (starting temperature 3900 to 4200 K) at 85 to 92 K/ps, with its pressure corrected to DFT's, to 45% of their starting temperature, and then to 300 K in a few ps. VASP, in r²SCAN+rVV10 without spin, then relaxed each glass's atoms and volume at 0 K. Springs kept the hot anions from pairing. So fast a quench leaves more disorder than a real glass has, and the composition may really crystallise or unmix.", "cell": "Number 3 of 6. One cell's values scatter about the glass's.", "atoms_in_the_cell": {"N": 34, "O": 27, "Si": 39}, "structure": {"method": "A learned potential's quench, last relaxed in r²SCAN+rVV10 by our DFT code.", "cubic_cell_side_angstrom": 10.474, "positions_angstrom": {"N": [[8.2, 4.2, 5.77], [8.57, 2.7, 3.5], [2.16, 10.14, 10.26], [7.27, 4.05, 0.2], [0.39, 3.82, 7.17], [3.81, 7.01, 7.98], [5.48, 5.57, 9.8], [10.45, 8.11, 4.26], [9.55, 9.71, 2.14], [3.81, 4.18, 3.69], [7.64, 6.82, 5.13], [5.73, 6.17, 1.84], [5.34, 5.31, 5.97], [8.82, 8.14, 7.62], [3.97, 0.77, 8.28], [0.91, 4.82, 9.86], [3.38, 0.9, 1.99], [5.01, 8.23, 10.46], [0.72, 3.42, 3.87], [4.48, 8.69, 2.8], [7.59, 10.45, 3.63], [10.03, 10.25, 10.14], [0.24, 7.41, 0.63], [9.23, 5.39, 8.16], [0.98, 7.14, 8.44], [9.49, 5.64, 3.03], [9.59, 2.65, 9.4], [10.18, 6.26, 5.87], [4.86, 3.38, 1.14], [7.28, 9.53, 6.36], [9.95, 3.7, 1.3], [6.45, 4.39, 3.69], [1.57, 9.28, 2.11], [8.26, 1.5, 1.14]], "O": [[1.76, 6.03, 3.89], [8.37, 7.67, 2.78], [7.1, 1.66, 5.59], [2.68, 4.51, 5.88], [6.34, 7.22, 7.43], [7.06, 9.72, 9.17], [5.5, 0.62, 0.4], [4.6, 2.74, 6.23], [8.98, 0.54, 7.85], [2.07, 2.55, 0.19], [6.81, 8.99, 1.36], [2.84, 6.69, 10.38], [2.24, 9.33, 7.67], [0.55, 0.43, 4.12], [1.96, 4.59, 1.84], [1.89, 2.02, 5.79], [5.96, 1.7, 2.75], [4.67, 7.85, 5.52], [5.22, 10.35, 4.92], [2.14, 7.47, 5.99], [8.19, 6.53, 0.51], [9.73, 1.94, 5.68], [5.43, 2.96, 8.79], [0.6, 1.26, 1.59], [2.88, 9.68, 4.3], [2.89, 3.23, 8.06], [1.11, 1.09, 8.26]], "Si": [[2.11, 4.49, 3.47], [6.85, 5.17, 5.07], [9.58, 4.78, 6.55], [6.79, 0.13, 5.17], [4.96, 6.78, 6.73], [5.19, 4.5, 2.63], [10.29, 4.13, 8.75], [2.32, 7.76, 7.56], [4.31, 6.83, 9.62], [9.38, 6.72, 1.61], [5.6, 3.84, 10.09], [10.11, 1.03, 8.89], [7.99, 9.26, 2.53], [4.24, 4.11, 5.4], [8.34, 2.61, 5.21], [1.26, 6.47, 10.01], [9.68, 0.57, 1.11], [9.92, 6.9, 7.72], [2.48, 0.16, 8.59], [7.5, 7.83, 6.49], [4.88, 1.67, 1.54], [4.37, 9.06, 4.54], [2.08, 1.07, 0.86], [8.09, 9.7, 7.88], [0.62, 1.9, 4.8], [9.14, 6.89, 4.25], [0.83, 9.17, 0.49], [8.65, 3.04, 0.36], [1.13, 3.79, 0.72], [1.94, 3.34, 6.77], [0.35, 9.51, 3.32], [9.75, 3.89, 2.98], [3.09, 9.78, 2.64], [4.26, 2.31, 7.82], [5.33, 7.8, 1.65], [5.99, 9.65, 10.35], [7.58, 1.56, 2.74], [6.8, 5.69, 0.48], [1.05, 6.95, 4.98]]}}, "density": {"method": "The volume that VASP's r²SCAN+rVV10 gave after the learned potential's quench.", "known_error": "It was 4% from the measured density (root mean square) in 45 oxide glasses and dense films.", "g_per_cm3": 2.9}, "thermal_conductivity": {"method": "Calculated by the harmonic theory of Allen and Feldman, in r²SCAN+rVV10 without spin, by our plane-wave PAW DFT code. That relaxed the cell's atoms again at its volume, to 0.003 eV/Å, and found its force constants by perturbation theory, at 500 eV and Γ. They were interpolated to 4×4×4 wavevectors, with the long-ranged forces of the Born charges. A mode's diffusivity sums its couplings to the others by the heat flux, and we gave that sum's delta function a Gaussian's standard deviation of 1.7 meV, which is four spacings of the lower half of the modes. The modes have Bose–Einstein statistics, and the structure is frozen at every temperature. Anharmonicity, the long free paths of sound waves, any electrons' heat and a film's interfaces are left out.", "known_error": "It usually reads low, and it failed its check on films. For about 55 bulk oxide glasses at room temperature, it gave a median 0.8 of the measured value, and 0.65 to 1.1 for eight in ten. About a quarter of those were measured as diffusivities, which we multiplied by our own heat capacities. For 19 oxide and nitride films the median was 0.8 too, but that range was 0.5 to 1.6, and it predicted the changes between one laboratory's films no better than assuming none. In–Zn and In–Ga–Zn oxides read 0.45 to 0.75, and no oxide of Hf or Zr could be checked. Other temperatures are nearly unchecked, and the cold values can be much lower still, as Si₃N₄'s was at 100 K.", "cautions": ["Some of these results are doubtful; see the notes after them."], "at_300_k_w_per_m_k": 1.25, "along_x_y_and_z_at_300_k_w_per_m_k": [1.26, 1.3, 1.19], "by_temperature_w_per_m_k": {"100 K": 0.479, "150 K": 0.761, "200 K": 0.974, "250 K": 1.13, "300 K": 1.25, "400 K": 1.41, "500 K": 1.51, "600 K": 1.58}, "notes_on_the_results": {"cautions": ["In this cell, halving or doubling the Gaussian changes the value at 100 K by 13%."]}}, "dielectric_response": {"method": "Perturbation theory in r²SCAN+rVV10 by our DFT code, on a shifted 2×2×2 mesh, with the ions' part from the harmonic modes at Γ. One soft mode can dominate that part in a cell.", "known_error": "These weren't themselves checked against measurements. In 356 oxide cells both constants were a median 2% above those of a method in VASP, whose static constant erred by about 25% against measured oxides. That one was 1.6 to 1.8 times too high for five of nine films with much La or Zr, and only 0.4 to 0.6 of the four highest measured constants, those of Nb₂O₅, SrTa₂O₆, LaLuO₃ and a bismuth borate.", "electronic_dielectric_constant": 3.36, "static_dielectric_constant": 6.99, "mean_born_charges_e": {"N": -2.26, "O": -1.89, "Si": 3.28}}, "run_times": ["r²SCAN+rVV10 relaxation, perturbation theory with a field and Allen–Feldman sums in our DFT code (100 atoms): 343 s on 16 vCPUs (AMD EPYC)."]}